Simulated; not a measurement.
{"formula": "CuGaSe2", "space_group": "I-42d", "property": "sound speeds, the Debye temperature, and rough estimates of the thermal conductivity", "method": {"name": "Christoffel's equation for sound, starting from the crystal as relaxed in optB86b-vdW", "program": "VASP 6.6.1", "run_in": "optB86b-vdW", "by_quantity": ["Debye temperature, longitudinal speed of sound, transverse speed of sound: optB86b-vdW, from the elastic constants"], "in_general": "The elastic constants, from strained cells in the ground state's own method, give the speeds and the Debye temperature. Cahill's model gives the conductivity of a glass, and Slack's formula a rough one for the crystal, with no scattering calculated and the anharmonicity guessed from Poisson's ratio. In our test on 51 measured crystals, with r²SCAN's elastic constants, Slack's was typically off by a factor of 2.6, either way. The ground state's own program gives the stresses. Our own scripts fit the elastic constants to them, and apply the published formulas."}, "structure": {"cell": {"a": 5.635, "c": 11.179}, "sites": [["Cu", "4a", 0, 0, 0], ["Ga", "4b", 0, 0, 0.5], ["Se", "8d", 0.2433, 0.25, 0.125]], "relaxed_in": "optB86b-vdW", "starting_structure": "a measured one from the Crystallography Open Database"}, "values": {"longitudinal_sound_speed_of_a_polycrystal_in_km/s": 4.33, "shear_sound_speed_of_a_polycrystal_in_km/s": 2.26, "Debye_mean_of_the_sound_speeds_in_km/s": 2.5, "highest_sound_speed_in_any_direction_in_km/s": 4.62, "lowest_sound_speed_in_any_direction_in_km/s": 1.77, "acoustic_impedance_of_a_polycrystal_in_MRayl": 23.6, "Debye_temperature_from_the_elastic_constants_in_K": 265, "least_lattice_thermal_conductivity_at_300_K_by_Cahill's_model_in_W/(m_K)": 0.59, "lattice_thermal_conductivity_at_300_K_by_Slack's_formula_in_W/(m_K)": null}, "notes_on_the_results": {"notes": ["Sound, from the elastic constants by VASP's optB86b-vdW: in a polycrystal 4.33 km/s lengthwise and 2.26 in shear, from a bulk modulus of 64.9 GPa, a shear modulus of 27.8 GPa and a density of 5.45 g/cm³. Its acoustic impedance is 23.6 MRayl.", "The three waves' speeds in km/s are 4.02, 2.67 and 2.65 along a; 4.00, 2.65 and 2.65 along c. Over all directions they range from 1.77 to 4.62.", "Debye temperature: 265 K, from a mean speed of 2.50 km/s, which is over the single crystal's directions and weights the slowest waves most.", "Cahill's model gives 0.59 W/(m K) at 300 K for the conductivity that its lattice would have as a glass, which is roughly the least that it could have.", "In optB86b-vdW it is a metal, whose electrons carry and scatter heat, so Slack's estimate is left out."]}, "run_times": {"this_calculation": ["The learned potential PET-OMat, finite-difference Hessian to precondition DFT's relaxation, 4 runs (8 atoms): 8 to 10 s each on 4 vCPUs, summing to 35 s.", "VASP, optB86b-vdW relaxation in a fixed cell for the elastic constants, 4 runs (8 atoms, 12×12×12 k-mesh, 3 steps): 11 to 28 min each on 16 vCPUs (AMD EPYC), summing to 70 min.", "Together these used 19 vCPU-hours."]}}